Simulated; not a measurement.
{"formula": "KZr(HPO4)(PO4)", "space_group": "P2/c", "property": "point defect", "of": {"defect": "interstitial H"}, "method": {"name": "DD-RSH-CAM supercell at one k-point, with the atoms held where r²SCAN left them after a search in PBEsol, and corrected for its size", "program": "VASP 6.6.1, with our DFT code for the band gap and the permittivities, and pydefect 0.10.1 for the correction", "known_error": "Hydrogen's levels were 0.13 eV from measured ones on average in eight semiconductors, though in wide gaps it came out deep where a shallow state is also seen."}, "notes": ["VASP then ran DD-RSH-CAM on four of the defect's structures and on the perfect cell, with the atoms held. Those are the states that were stable in r²SCAN or might become so, and the hybrid hasn't tested any other charge. The valence-band top is the perfect cell's highest level, moved by r²SCAN's step from its k-point to the true top, and the gap of 9.1 eV is DD-RSH-CAM's by our DFT code. DD-RSH-CAM's share of exact exchange falls from 100% at short range to 38% at long range, which is the inverse of the crystal's electronic permittivity, and is half way between at 0.4 Å. Where a band edge is made of d levels whose shell isn't full, DD-RSH-CAM's gap can be far too wide: by 1 to 3 eV in the monoxides from MnO to NiO (Liu et al., 2020, J. Phys.: Condens. Matter 32, 015502). In our tests it is 0.7 eV too wide in TiO₂, whose shell is empty, and in LiCoO₂, whose cobalt has no moment, it is 6.5 eV where HSE06 gives 4.2.", "Only its likeliest places were calculated, so a lower one may have been missed. Only the nearest neighbours are listed, so longer bonds may be left out.", "The remaining notes are on the crystal's structure and ground state.", "The gap in r²SCAN is typically 20 to 30% too narrow, by our tests."], "caution": "Some of these results are doubtful; see the notes after them.", "structure": {"cell": {"a": 9.278, "b": 5.382, "c": 16.589, "beta": 114.28}, "sites": [["K", "2e", 0, 0.0244, 0.25], ["K", "2f", 0.5, 0.9381, 0.25], ["Zr", "4g", 0.2527, 0.2256, 0.4982], ["H", "4g", 0.2528, 0.4634, 0.2425], ["P", "4g", 0.1627, 0.2733, 0.111], ["P", "4g", 0.3347, 0.2747, 0.8847], ["O", "4g", 0.0126, 0.2408, 0.4098], ["O", "4g", 0.1942, 0.4925, 0.5698], ["O", "4g", 0.2263, 0.0418, 0.0839], ["O", "4g", 0.254, 0.296, 0.7846], ["O", "4g", 0.2548, 0.2913, 0.2142], ["O", "4g", 0.2639, 0.0554, 0.9161], ["O", "4g", 0.3126, 0.4857, 0.4285], ["O", "4g", 0.4874, 0.2223, 0.5865]], "relaxed_in": "r²SCAN", "starting_structure": "a calculated one from the Materials Project"}, "values": {"host_band_gap_eV": 9.1, "stable_charges": [1, -1], "transition_levels": [{"charges": "+1/-1", "above_valence_band_eV": 6.22, "below_conduction_band_eV": 2.88}]}, "ground_state": {"method": "r²SCAN", "program": "our DFT code", "energy_above_hull_meV_per_atom": 5, "magnetic_order": "none"}, "notes_on_the_results": {"notes": ["Charges from +1 to −1 were calculated, in a supercell of 104 atoms whose images lie 10.7 Å apart. There, at one mean-value k-point, away from Γ, VASP relaxed about 14 defect structures with PBEsol, and then, with r²SCAN, the best at each charge that the defect held. A relaxation stops, often at its first step in the second functional, once it is predicted to gain under 4 meV more in the first or 8 meV in the second, and that gain is counted. One that runs out of steps may have up to 50 meV left. The size correction (after Kumagai and Oba) uses a static permittivity of 7.7 to 8.5 by axis.", "As the Fermi level rises through the gap, the defect's charge goes from +1 to −1. (+1/−1) lies 6.22 eV above the valence-band top and 2.88 eV below the conduction-band bottom. It takes more than one electron at once (negative U), and there the charge 0 lies 1.51 eV higher.", "Counting from the valence-band top, the study from r²SCAN's energies, in HSE06's gap of 6.2 eV, has (+1/−1) at 4.00 eV. That puts (+1/−1) 2.18 eV below HSE06's conduction-band bottom.", "At a charge of +1, it has 1 O at 1.01 Å. At a charge of −1, it has 1 H at 0.77 Å, and one H atom has moved 1.9 Å towards it.", "At a charge of +1, DD-RSH-CAM leaves a force of 1.2 eV/Å, net of any in the perfect cell, on an atom, so that state might gain up to some tenths of an eV by relaxing.", "At −1 the search also started from H₂, which this H may form by taking one of the host's protons. Where that left a charge with several likely forms, r²SCAN relaxed each, and chose among them. A lower form that none of the starts leads to isn't ruled out."]}, "run_times": {"this_property": ["Our DFT code, r²SCAN DFPT permittivity and Born charges with their ground state (52 atoms, 12 k-points, further k-points of its own for the field's response): 2.5 min on 16 vCPUs (Intel Xeon).", "Our DFT code, RPA@r²SCAN dielectric matrix at one q-point with its ground state (52 atoms, 2 k-points, 3,150 empty bands, 100 eV screening cutoff): 8.5 min on 16 vCPUs (Intel Xeon).", "Our DFT code, DD-RSH-CAM single point (52 atoms, 8 k-points): 95 s on 32 vCPUs (AMD EPYC).", "Our DFT code, DD-RSH-CAM's screened stand-in single point with band energies (52 atoms, 8 k-points, bands at 3 k-points): 2.3 min on 32 vCPUs (AMD EPYC).", "Our DFT code, r²SCAN single point (52 atoms, 12 k-points): 11 s on 16 vCPUs (AMD EPYC).", "Our DFT code, HSE06 single point with band energies (52 atoms, 8 k-points, bands at 3 k-points): 2.7 min on 32 vCPUs (AMD EPYC).", "Our DFT code, r²SCAN single point with band energies (52 atoms, 30 k-points, bands at 4 k-points): 17 s on 16 vCPUs (AMD EPYC).", "Our DFT code, r²SCAN DFPT Γ-point phonons, permittivity and Born charges with their ground state (52 atoms, 12 k-points, further k-points of its own for the field's response): 2.7 min on 16 vCPUs (AMD EPYC).", "pydefect, finite-size charge corrections, 24 runs: 2 to 4 s each on 4 vCPUs, summing to 66 s.", "Its runs, timed or not, include those on the perfect crystal, and the semilocal search for the defect's structures."]}}